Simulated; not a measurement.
{"formula": "Y4PdPt5", "space_group": "C2/m", "property": "plasma frequency and Fermi velocity", "method": {"name": "r²SCAN", "program": "The DFT code and BoltzTraP2 26.3.1", "known_error": "In our tests on 28 metals, its plasma frequencies missed the measured ones by 13% in the median and were mostly too high, most of all in the magnets Fe and FeSn, at 1.7 and 2.6 times the measured."}, "notes": ["BoltzTraP2 interpolated the bands from 854 irreducible k-points. The sums over the Fermi surface are at 300 K, without spin–orbit coupling. The plasma frequency is Drude's, unscreened. All electrons are taken to have one mean free path λ, which isn't calculated. Correlations that make electrons heavier are left out."], "structure": {"cell": {"a": 16.773, "b": 4.389, "c": 5.607, "beta": 98.52}, "sites": [["Y", "4i", 0.1708, 0, 0.3274], ["Y", "4i", 0.3901, 0, 0.2045], ["Pd", "2a", 0, 0, 0], ["Pt", "2c", 0, 0, 0.5], ["Pt", "4i", 0.2317, 0, 0.8408], ["Pt", "4i", 0.4397, 0, 0.7266]], "relaxed_in": "r²SCAN", "starting_structure": "a calculated one from the Alexandria database"}, "values": {"plasma_frequency_eV": 3.39, "rms_fermi_velocity_1e5_m_per_s": 4.29, "resistivity_times_mean_free_path_1e-16_ohm_m2": 19.8, "lowest_plasma_frequency_eV": 2.98, "highest_plasma_frequency_eV": 3.61, "resistivity_times_mean_free_path_along_best_axis_1e-16_ohm_m2": 18.3, "resistivity_times_mean_free_path_along_worst_axis_1e-16_ohm_m2": 23.5}, "ground_state": {"method": "r²SCAN", "program": "dft", "energy_above_hull_meV_per_atom": 6, "magnetic_order": "none"}, "notes_on_the_results": {"notes": ["The plasma frequency is 3.61 eV along b, 3.56 at 22° from [10−1] and 2.98 at 32° from [101], with a root mean square of 3.39. On their own k-mesh, these sums have 0.49 states per eV and atom at the Fermi level.", "The resistivity times λ is 18.3 × 10⁻¹⁶ Ω m² along b, 18.4 at 18° from [10−1] and 23.5 at 35° from the normal to the ab plane, with a harmonic mean of 19.8."]}, "run_times": {"this_property": ["r²SCAN single point with band energies, 5 runs (10 atoms, 240 k-points): from 12 s (bands at 112 k-points) to 22 s (bands at 320 k-points) on 16 vCPUs (AMD EPYC), summing to 91 s.", "BoltzTraP2, band interpolation and Boltzmann transport, 3 runs (10 atoms, 6 bands): from 3 s (112 irreducible k-points) to 5 s (854 irreducible k-points) on 4 vCPUs (AMD EPYC), summing to 11 s.", "Together these used 25 vCPU-minutes."]}}